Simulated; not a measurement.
{"formula": "Zn2Sn2SbAs3", "space_group": "C2", "property": "spin–orbit splittings at the band edges", "method": {"name": "r²SCAN with spin–orbit coupling", "program": "dft", "known_error": "In our tests on 11 semiconductors with no atom heavier than tellurium, r²SCAN's split-off energies were typically 5% under the measured ones (in Carrier and Wei, arXiv:cond-mat/0403409), while its gaps are usually too narrow, and its spin splittings have had only one test against measurement (Sakano et al., arXiv:1205.3005)."}, "notes": ["The bands, and so the gap, were made self-consistent with spin–orbit coupling, with no atom moved.", "The remaining notes are on the crystal's structure and ground state.", "The ground state's two gaps alone don't show whether spin–orbit coupling has inverted the bands.", "With spin–orbit coupling a gap in r²SCAN+rVV10 is usually too narrow, unless the bands are inverted, so it needn't be nearer the real one than the gap without."], "caution": "Some of these results are doubtful; see the notes after them.", "structure": {"cell": {"a": 13.327, "b": 5.943, "c": 5.957, "beta": 116.45}, "sites": [["Zn", "4c", 0.1313, 0, 0.8671], ["Sn", "4c", 0.1276, 0.4762, 0.3873], ["Sb", "2a", 0, 0.7681, 0], ["As", "2b", 0, 0.2107, 0.5], ["As", "4c", 0.2498, 0.7371, 0.7708]], "relaxed_in": "r²SCAN+rVV10", "starting_structure": "a calculated one from the Open Quantum Materials Database"}, "values": {"r²SCAN_gap_without_the_coupling_eV": 0.18, "r²SCAN_gap_with_the_coupling_eV": 0.08, "valence_top_at": "Γ", "conduction_bottom_at": "Γ", "valence_spin_splitting_meV": 15, "valence_spin_splitting_coefficient_α_eV_Å": 2.5, "conduction_spin_splitting_meV": 14, "conduction_spin_splitting_coefficient_α_eV_Å": 2.5}, "ground_state": {"method": "r²SCAN+rVV10", "program": "dft", "energy_above_hull_meV_per_atom": 14, "magnetic_order": "none"}, "notes_on_the_results": {"notes": ["In so narrow a gap the coupling may have inverted the bands, which this calculation doesn't check.", "r²SCAN's gap with the coupling, 0.08 eV, is well under HSE06's with spin–orbit coupling, 0.40, which can make the spin splittings many times too large.", "Without the coupling, the valence edge at Γ has three levels within 132 meV. With it, the second pair of levels there lies 87 meV lower than the first, and the third 460 meV lower. The closest fit to one threefold level has a split-off energy of 407 meV. That doesn't count as a value, since the coupling may have carried them past the other edge.", "Without the coupling, the conduction edge isn't a threefold level that lies clear of the other bands, so it gets no split-off energy.", "Spins at the valence edge: the band's two branches lie 15 meV apart. The edge lies 0.006 Å⁻¹ from Γ, where time reversal makes them meet, and 4.7 meV higher than the band there. Near Γ they part by 2αk, with a linear coefficient α of 2.45 eV Å along [2 0 −3], 0.77 roughly along [1 0 3], and 0.36 at right angles to both. The spins keep mostly to one axis, roughly along [1 0 3]. Their component along it makes up 98% of their squared length, with each direction of k weighted by its splitting squared. By the same measure, Rashba's pattern makes up 57%. But the spin–orbit field that splits the branches keeps less to one axis than the spins do, since they follow it more fully along some axes than along others. The field's share, which is the largest α² over the sum of α² along α's three principal axes, is 89%, and counts as the overall share.", "Spins at the conduction edge: the band's two branches lie 14 meV apart. Near Γ they part by 2αk, with a linear coefficient α of 2.48 eV Å roughly along [2 0 −3], 0.64 along [0 1 0], and 0.36 at right angles to both. The spins keep mostly to one axis, roughly along [1 0 3]. Their component along it makes up 95% of their squared length, with each direction of k weighted by its splitting squared. By the same measure, Rashba's pattern makes up 49%.", "The remaining notes are on the crystal's structure and ground state.", "In r²SCAN+rVV10, a gap as narrow as this crystal's is often half the real one, or less."]}, "run_times": {"this_property": ["r²SCAN single point, 2 runs (8 atoms): 9 s (48 k-points) and 26 s (200 k-points) on 4 vCPUs (AMD EPYC).", "r²SCAN single point with band energies (8 atoms, 128 k-points, bands at 194 k-points): 15 s on 16 vCPUs (AMD EPYC).", "r²SCAN single point with band energies, 2 runs (8 atoms, 128 k-points, bands at 5 k-points): 21 to 24 s each on 4 vCPUs (AMD EPYC).", "r²SCAN+SOC single point with band energies (8 atoms, 75 k-points, with a search for the band edges over many further k-points): 2.0 min on 16 vCPUs (AMD EPYC).", "Together these used 42 vCPU-minutes."]}}